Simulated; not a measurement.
{"material": "amorphous Sb₁₇Ge₉Se₆₄Te₁₀", "nominal_atomic_percent": {"Ge": 9.0, "Sb": 17.0, "Se": 64.0, "Te": 10.0}, "how_its_cells_were_made": "A learned potential (a NEP) cooled 6 melts of about 100 atoms (starting temperature 1200 K) at 0.7 K/ps, under 0.3 GPa, and another, PET-MAD, annealed them. VASP, in r²SCAN+rVV10 without spin, then relaxed each glass's atoms and volume at 0 K. The melts were cooled under a load, which was chosen to bring six trial glasses near their measured densities. So fast a quench leaves more disorder than a real glass has, and the composition may really crystallise or unmix.", "cell": "Number 3 of 6. One cell's values scatter about the glass's.", "atoms_in_the_cell": {"Ge": 9, "Sb": 16, "Se": 62, "Te": 10}, "structure": {"method": "A learned potential's quench, last relaxed in r²SCAN+rVV10 by our DFT code.", "cubic_cell_side_angstrom": 14.409, "positions_angstrom": {"Ge": [[9.37, 1.98, 10.77], [1.81, 7.48, 3.25], [5.01, 13.31, 10.88], [12.73, 1.1, 3.03], [7.96, 3.36, 13.16], [2.68, 3.25, 7.06], [11.45, 11.42, 6.82], [10.92, 3.61, 1.11], [9.93, 14.37, 7.97]], "Sb": [[9.16, 10.37, 9.57], [0.44, 10.6, 1.03], [4.02, 0.43, 3.04], [14.08, 10.07, 4.78], [13.35, 6.09, 12.65], [6.1, 2.64, 6.42], [7.9, 0.63, 3.94], [1.67, 5.58, 9.65], [0.61, 9.24, 11.57], [13.96, 1.96, 6.88], [9.0, 6.48, 6.79], [5.14, 3.56, 1.36], [10.49, 7.22, 0.79], [6.72, 10.48, 12.27], [1.07, 13.52, 13.06], [2.65, 1.33, 10.57]], "Se": [[11.67, 1.78, 10.23], [3.0, 2.17, 1.28], [9.35, 10.18, 12.11], [1.84, 5.48, 2.01], [6.38, 11.21, 0.41], [7.28, 7.72, 14.08], [11.63, 1.87, 14.09], [3.88, 4.02, 8.89], [8.67, 4.37, 0.79], [6.13, 5.97, 6.73], [1.92, 1.0, 7.36], [7.27, 12.81, 11.36], [11.73, 10.69, 9.09], [10.65, 1.29, 6.13], [3.97, 11.21, 10.53], [0.57, 8.97, 6.97], [8.1, 8.93, 6.21], [7.21, 8.66, 4.08], [11.78, 6.59, 7.1], [13.65, 1.61, 0.87], [10.75, 2.49, 3.21], [1.08, 12.93, 2.19], [3.94, 3.28, 5.05], [11.59, 13.89, 9.61], [2.1, 11.09, 13.44], [3.95, 0.13, 12.62], [0.76, 10.68, 8.52], [3.4, 12.8, 1.59], [3.23, 7.37, 5.21], [9.61, 6.18, 4.1], [5.62, 3.54, 13.18], [7.62, 3.19, 4.4], [9.29, 12.47, 6.68], [6.42, 6.55, 12.19], [11.06, 7.31, 12.7], [0.9, 13.73, 10.49], [8.09, 1.01, 9.01], [0.12, 3.51, 10.33], [13.69, 7.22, 10.32], [13.25, 12.84, 6.04], [11.73, 9.26, 1.85], [2.52, 9.47, 2.26], [11.01, 3.5, 7.04], [11.47, 9.76, 5.18], [11.25, 13.06, 13.13], [13.25, 11.88, 12.99], [14.02, 7.5, 4.08], [3.89, 5.9, 0.95], [0.59, 4.39, 6.84], [4.78, 0.21, 8.97], [8.7, 1.13, 12.9], [12.37, 5.48, 1.44], [0.05, 2.05, 4.3], [5.67, 8.99, 0.88], [6.24, 0.07, 5.84], [10.44, 12.92, 0.95], [2.62, 5.74, 12.03], [9.09, 7.65, 9.45], [6.33, 0.42, 1.84], [8.82, 4.26, 11.13], [2.67, 12.17, 5.31], [0.39, 7.94, 13.83]], "Te": [[6.54, 7.77, 9.95], [3.05, 12.12, 7.96], [5.47, 6.47, 4.41], [5.2, 10.5, 7.52], [9.53, 10.58, 1.47], [12.13, 12.99, 3.62], [4.78, 10.86, 4.72], [11.68, 5.1, 5.06], [3.26, 8.11, 11.22], [1.11, 2.88, 12.61]]}}, "density": {"method": "The volume that VASP's r²SCAN+rVV10 gave after the learned potential's quench.", "known_error": "It was about 4% under the measured density in 32 chalcogenide glasses and films.", "g_per_cm3": 4.87}, "thermal_conductivity": {"method": "Calculated by the harmonic theory of Allen and Feldman, in r²SCAN+rVV10 without spin, by our plane-wave PAW DFT code. That relaxed the cell's atoms again at its volume, to 0.003 eV/Å, and found its force constants by perturbation theory, at 300 eV and Γ. They were interpolated to 4×4×4 wavevectors, with the long-ranged forces of the Born charges. A mode's diffusivity sums its couplings to the others by the heat flux, and we gave that sum's delta function a Gaussian's standard deviation of 0.35 meV, which is four spacings of the lower half of the modes. The modes have Bose–Einstein statistics, and the structure is frozen at every temperature. Anharmonicity, the long free paths of sound waves, any electrons' heat and a film's interfaces are left out.", "known_error": "It usually reads low, and it failed its check on changes. For about 35 chalcogenide glasses and films at room temperature, it gave a median of about 0.75 of the measured value, and 0.6 to 1.15 for eight in ten. Most bulk selenides read about 0.7, as did Ge₂Sb₂Te₅, the best-measured film, while one laboratory's films and two Te-rich glasses mostly read high. It followed the changes among bulk Ge–Ga–Se glasses, but among like tellurides it did worse than assuming none. Other temperatures are unchecked, and many such glasses soften or crystallise below 600 K.", "at_300_k_w_per_m_k": 0.144, "along_x_y_and_z_at_300_k_w_per_m_k": [0.135, 0.155, 0.142], "by_temperature_w_per_m_k": {"100 K": 0.133, "150 K": 0.14, "200 K": 0.142, "250 K": 0.143, "300 K": 0.144, "400 K": 0.145, "500 K": 0.145, "600 K": 0.145}}, "dielectric_response": {"method": "Perturbation theory in r²SCAN+rVV10 by our DFT code, on one shifted k-point, with the ions' part from the harmonic modes at Γ. One soft mode can dominate that part in a cell.", "known_error": "These weren't checked against measurements, and defect levels in a quenched cell's gap can inflate them. In 99 chalcogenide cells the electronic constant was a median 6% above that of a method in VASP, and the static one 9%. In this cell, the program warned that the k-points may be too few for this response.", "electronic_dielectric_constant": 9.6, "static_dielectric_constant": 17.1, "mean_born_charges_e": {"Ge": 2.59, "Sb": 3.08, "Se": -1.31, "Te": 0.88}}, "run_times": ["r²SCAN+rVV10 relaxation, perturbation theory with a field and Allen–Feldman sums in our DFT code (97 atoms): 902 s on 16 vCPUs (AMD EPYC)."]}